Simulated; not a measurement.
{"formula": "Ca3Th2HfAs6", "space_group": "C2/m", "property": "relaxed structure and formation energy", "method": {"name": "r²SCAN+rVV10", "program": "our DFT code"}, "notes": ["A learned potential took the relaxation's first steps, and DFT finished it. No distortion of lower symmetry was looked for, except any that an order of spins or orbitals brings, so the crystal may be unstable against one.", "The values with spin–orbit coupling rest on a further run, with no atom moved. All the others leave it out. In our tests on ThN and ThTe, the coupling raised the formation energy by 0.01 eV per atom in our DFT code, but by 0.06 and 0.03 in VASP.", "The hull is built from a list of measured and predicted phases of these elements, in the same method. Most of those were relaxed by a learned potential and then loosely by DFT, which in a few left the potential's cell as it was.", "In our tests the cohesive energies of 22 transition metals missed by 0.4 eV per atom on average, and a compound carries its elements' errors in proportion.", "In our tests the cohesive energies of Th to Cm missed by up to 1 eV per atom.", "A label such as Ca1 counts that element's sites, in the structure's order.", "The formation energy is relative to fcc Ca, fcc Th, hcp Hf and grey As.", "Our list of phases has no other structure of this formula, so none was compared.", "Thorium has no stable isotope, so this crystal is radioactive.", "With spin–orbit coupling a gap in r²SCAN+rVV10 is usually too narrow, so it needn't be nearer the real one than the gap without."], "caution": "Some of these results are doubtful; see the notes after them.", "structure": {"cell": {"a": 7.217, "b": 12.503, "c": 7.249, "beta": 109.49}, "sites": [["Ca", "2a", 0, 0, 0], ["Ca", "4g", 0, 0.3305, 0], ["Th", "4h", 0, 0.1661, 0.5], ["Hf", "2d", 0, 0.5, 0.5], ["As", "4i", 0.2635, 0, 0.7355], ["As", "8j", 0.2365, 0.3418, 0.7355]], "relaxed_in": "r²SCAN+rVV10", "before_relaxation": {"source": "a calculated one from the Alexandria database", "space_group": "C2/m", "cell": {"a": 7.254, "b": 12.57, "c": 7.3, "beta": 109.47}, "sites": [["Ca", "2a", 0, 0, 0], ["Ca", "4g", 0, 0.3302, 0], ["Th", "4h", 0, 0.166, 0.5], ["Hf", "2d", 0, 0.5, 0.5], ["As", "4i", 0.2631, 0, 0.7347], ["As", "8j", 0.2363, 0.3417, 0.7344]]}}, "values": {"formation_energy_eV_per_atom": -1.491, "energy_above_hull_meV_per_atom": 28, "cohesive_energy_eV_per_atom": 5.19, "band_gap_eV": 0.22, "gap_is_direct": false, "least_direct_gap_eV": 0.82, "density_g_per_cm3": 6.53, "volume_Å3_per_atom": 25.69, "magnetic_order": "none", "formation_energy_with_spin_orbit_eV_per_atom": -1.492, "band_gap_with_spin_orbit_eV": 0.11, "least_direct_gap_with_spin_orbit_eV": 0.71, "dimensions_of_bonding": 3, "is_polar": false, "nearest_neighbours_Å": {"Hf–As": 2.79, "Th–As": 2.95, "Ca–As": 2.96}, "neighbours": {"Ca1": "6 As (4 at 2.96 and 2 at 3.12 Å) [CaAs₆ octahedron, angles 84 to 96°]", "Ca2": "6 As (2 at 2.97, 2 at 2.98 and 2 at 3.08 Å) [CaAs₆ octahedron, angles 83 to 94°]", "Th": "6 As at 2.95 Å [ThAs₆ octahedron, angles 84 to 93°]", "Hf": "6 As at 2.79 Å [HfAs₆ octahedron]", "As1": "1 Hf at 2.79 Å, 2 Th at 2.95 Å and 3 Ca (2 at 2.98 and 1 at 3.12 Å)", "As2": "1 Hf at 2.79 Å, 2 Th at 2.95 Å and 3 Ca (1 at 2.96, 1 at 2.97 and 1 at 3.08 Å)"}, "lowest_mixture_of_other_formulas": [{"formula": "CaThAs2", "space_group": "R-3m", "share_of_atoms": 0.667, "formation_energy_eV_per_atom": -1.596, "structure_is_from": "Alexandria"}, {"formula": "CaHfAs2", "space_group": "R-3m", "share_of_atoms": 0.333, "formation_energy_eV_per_atom": -1.367, "structure_is_from": "Alexandria"}], "energy_above_that_mixture_meV_per_atom": 28}, "notes_on_the_results": {"notes": ["With a gap as narrow as this crystal's, r²SCAN+rVV10 can put the wrong valley lowest, as it does in Ge.", "Through its 6 As, each Ca shares edges with 6 Ca, 4 Th and 2 Hf, and corners with 4 Th and 2 Hf. Through its 6 As, Th shares edges with 6 Ca, 3 Th and 3 Hf, and corners with 6 Ca. Through its 6 As, Hf shares edges with 6 Ca and 6 Th, and corners with 6 Ca.", "No moments survive from a start with parallel spins.", "The band gap is indirect, from Γ to the zone-boundary point k = (0, 1, 0). The least direct gap lies at the zone-boundary point k = (0.5, 0.5, −0.5). Here k is in the reciprocal axes of the conventional cell.", "In r²SCAN+rVV10, a gap as narrow as this crystal's is often half the real one, or less."], "on_the_method": {"known_error": "On compounds with a large volume per atom in our tests, it missed measured formation enthalpies by 0.06 eV per atom and volumes by 1.7% on average. Its competing phases and elements may have used any of our builds. Put on one zero, their energies agreed within 0.13 meV per atom in nine of ten, but about one magnetic run in fifty ended in another state."}}, "run_times": {"relaxation_and_ground_state": ["The learned potential PET-MAD, first guess at the structure, which DFT may not use (12 atoms): 8 s on 4 vCPUs (AMD EPYC).", "Our DFT code, r²SCAN+rVV10 single point, 4 runs (12 atoms): from 13 s (36 k-points, light settings) to 32 s (32 k-points, spin-polarised) on 4 vCPUs (Intel Xeon), summing to 81 s.", "Our DFT code, r²SCAN+rVV10 single point, 2 runs (12 atoms): 13 s (5×5×5 k-mesh) and 20 s (192 k-points) on 16 vCPUs (Intel Xeon).", "Our DFT code, r²SCAN+rVV10 relaxation (12 atoms, 63 k-points, 5 steps): 7 s on 16 vCPUs (AMD EPYC).", "Our DFT code, r²SCAN+rVV10 single point with band energies, 2 runs (12 atoms, 80 k-points): 13 s (bands at 27 k-points) and 23 s (bands at 145 k-points) on 16 vCPUs (Intel Xeon).", "Our DFT code, r²SCAN+rVV10+SOC single point with band energies, 2 runs (12 atoms, 36 k-points): 22 s (bands at 11 k-points) and 32 s (with a search for the band edges over many further k-points) on 16 vCPUs (Intel Xeon).", "Together these used 41 vCPU-minutes."]}}